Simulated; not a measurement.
{"formula": "C6H12O12·2H2O", "space_group": "P-1", "property": "refractive index and optical absorption", "method": {"name": "r²SCAN+rVV10 by independent particles, moved to HSE06's gap, without excitons, local fields, phonons or spin–orbit coupling", "program": "dft", "known_error": "In our tests on three crystals of molecules or rare-gas atoms the refractive index was 6 to 9% too high, partly because their relaxed cells are denser than the measured ones."}, "notes": ["The onsets rest on HSE06's gap, which is too narrow in such crystals, and leave out excitons, which lower a real edge and so take back much of that error, or reverse it. In our two tests, that gap lay 0.3 and 0.4 eV above the measured edge of absorption.", "The remaining notes are on the crystal's structure and ground state.", "In a crystal of molecules, the gap in r²SCAN+rVV10 was typically 35 to 45% narrower than by G₀W₀ in our tests."], "values": {"refractive_index_at_long_wavelengths": 1.58, "electronic_permittivity": 2.5, "refractive_index_at_589_nm": 1.59, "refractive_index_at_589_nm_by_polarisation": {"at 37° from c": 1.57, "at 35° from a": 1.59, "at 42° from b": 1.61}, "birefringence_at_long_wavelengths": 0.036, "birefringence_at_589_nm": 0.037, "abbe_number": 91, "onset_of_direct_absorption_at_1_per_μm_eV": 8.01, "onset_above_band_gap_eV": 1.16, "onset_of_direct_absorption_at_10_per_μm_eV": 8.98, "direct_absorption_at_589_nm_per_μm": 0, "efficiency_of_an_ideal_solar_cell_0.5_μm_thick_by_direct_absorption_percent": 0.0}, "structure": {"cell": {"a": 6.104, "b": 6.85, "c": 7.21, "alpha": 100.69, "beta": 100.41, "gamma": 114.72}, "sites": [["C", "2i", 0.1275, 0.0903, 0.3487], ["C", "2i", 0.1631, 0.0426, 0.6993], ["C", "2i", 0.2503, 0.2082, 0.5735], ["H", "2i", 0.2292, 0.749, 0.8653], ["H", "2i", 0.1593, 0.7715, 0.5471], ["H", "2i", 0.1828, 0.1971, 0.1188], ["H", "2i", 0.2007, 0.4245, 0.7591], ["H", "2i", 0.1821, 0.7053, 0.0621], ["H", "2i", 0.3976, 1.0132, 0.331], ["H", "2i", 0.4483, 0.2304, 0.938], ["H", "2i", 0.4052, 0.5454, 0.3604], ["O", "2i", 0.1822, 0.3783, 0.6179], ["O", "2i", 0.1903, 0.2608, 0.2549], ["O", "2i", 0.2129, 0.9395, 0.2832], ["O", "2i", 0.2515, 0.6665, 0.9585], ["O", "2i", 0.2599, 0.1661, 0.8965], ["O", "2i", 0.2632, 0.8895, 0.6718], ["O", "2i", 0.4891, 0.7089, 0.3835]], "relaxed_in": "r²SCAN+rVV10", "starting_structure": "a measured one from the Crystallography Open Database"}, "ground_state": {"method": "r²SCAN+rVV10", "program": "dft", "energy_above_hull_meV_per_atom": 124, "magnetic_order": "none"}, "notes_on_the_results": {"notes": ["Every transition is moved up by 1.33 eV, which makes the least direct gap 7.15 eV, as in HSE06. The band gap in HSE06 is 6.85 eV, and without phonons nothing is absorbed between the two.", "The transition across r²SCAN+rVV10's least direct gap, at Γ, is weak: its Kane energy 2|p|²/m is 0.07 eV, as a mean over polarisations. The first transition at that point whose mean Kane energy is 1 eV or more lies 1.45 eV higher.", "Direct absorption that is under 1 per μm, but can still matter in a thick piece, begins at the least direct gap of 7.15 eV.", "Some polarisation reaches 1 per μm at 7.87 eV, and at 8.43 eV all of them do, a spread of 0.57 eV. The first polarisation lies at 39° from b and the last at 36° from a, 90° apart."]}, "run_times": {"this_property": ["HSE06 single point with band energies (36 atoms, 3×3×3 k-mesh, bands at 6 k-points): 9 s on 16 vCPUs (AMD EPYC).", "r²SCAN+rVV10 single point with independent-particle optics (36 atoms, 80 k-points, 139 bands, k·p interpolation between the k-points): 26 s on 16 vCPUs (AMD EPYC).", "r²SCAN+rVV10 single point with independent-particle optics (36 atoms, 80 k-points, 1 k-point for the optics, 56 empty bands): 12 s on 16 vCPUs (AMD EPYC).", "Together these used 13 vCPU-minutes."]}}